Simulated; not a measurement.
{"fragment": "cyclo[C(CH2)CHCHCHCH]", "formula": "C6H6", "face": "Rh(211)", "about": "Part of a network of reactions for the thermal atomic layer deposition of Rh on itself. The slab was cut from the crystal at rev-vdW-DF2's lattice (a = 3.811 Å), and is 8.4 Å thick, with its lowest 50% of atoms held. It has (111) terraces three atoms wide, between (100) steps. In rev-vdW-DF2's tests of this slab with Cl, CO and an adatom, a finer k-mesh than the energies' moved an energy of adsorption by up to 0.02 eV (1.3%), a wider cell (where the site was the same) by 0.006 eV (0.4%), and more held layers by 0.03 eV (1.7%), where the percentages are of those energies' mean size. The clean slab has no moment in rev-vdW-DF2, but r²SCAN+rVV10 has a magnetic state that is 2 meV an atom lower, which isn't used.", "method": "Plane-wave PAW DFT. rev-vdW-DF2 made the structures and vibrations, from starts that learned potentials proposed, and r²SCAN+rVV10, optB88-vdW and RPBE are single points on those structures. optB88-vdW is close kin to rev-vdW-DF2, so their agreement shows little, and RPBE has no dispersion, so it binds large fragments too weakly. A star marks what is adsorbed. Each fragment is alone in its cell on a clean face, where a film that grows is crowded and rough. Energies are electronic, with no zero-point energy unless they say so. The slab is Rh72, with its lowest 36 atoms held, in a cell of 1.07 nm² by 25 Å, with a dipole correction. Its k-mesh is 2×2 shifted for structures and 3×3 for energies, which are extrapolated from a Gaussian smearing of 0.2 eV. Each energy had a search for lower electronic states. rev-vdW-DF2's also tested for a magnet, and the other methods have spin only where it found one. Free molecules and solids were relaxed in rev-vdW-DF2 too, in cells and meshes of their own, and each method has one cutoff for them and the slab. Atoms count as bonded within 1.22 times the sum of their covalent radii plus 0.1 Å, and hollows of different stacking aren't told apart. Wavenumbers are with the slab held still, so by the reduced mass the stretch of a bond to one of its atoms is too low, by up to about half where that atom is much the lighter.", "search": "The learned potential PET-MAD relaxed 112 starts, which were made by docking it at random sites. It then tried 96 changes to the lowest. Another learned potential relaxed 144 more starts. DFT relaxed 5 of the proposed structures.", "known_errors": ["Against 9 binding energies of H, O and small molecules on Ru, Rh and Ir, derived from measurements, the mean absolute error was 0.33 eV (29% of the mean size) in rev-vdW-DF2, 0.49 (43%) in r²SCAN+rVV10, 0.33 (29%) in optB88-vdW and 0.29 (25%) in RPBE. In rev-vdW-DF2, all of them were too strong. RPBE's error is mostly that of NH₃ and two alkanes, which it binds too weakly or not at all. In rev-vdW-DF2, 7 differences between them of over 0.2 eV (0.61 on average) were 25% off, and 100% had the right sign. So rev-vdW-DF2 missed our pass mark (0.2 eV and 25%, with differences under 50% off and 85% right in sign). Trends between faces are barely tested. No measured case had a halogen, a precursor or a large ligand, or was on Mo or a compound.", "A random 75 early fragments were searched again, about three times as hard and from another seed. In rev-vdW-DF2 that found a state over 0.1 eV lower (3% of a mean formation energy) in 6 of them, by at most 0.8 eV. The larger ones among them had had about 50 to 65 starts on PET-MAD, where later ones have 112."], "first_starts_that_became_something_else_on_PET-MAD": {"cyclo[C(CH2)CCHCHCH]* + H*": 7, "cyclo[C(CH2)CHCCHCH]* + H*": 3, "cyclo[C(CH)CHCHCHCH]* + H*": 1}, "adsorption_energy_eV": {"reaction": "cyclo[C(CH2)CHCHCHCH](g) → cyclo[C(CH2)CHCHCHCH]*", "rev-vdW-DF2": -3.72, "r²SCAN+rVV10": -4.19, "optB88-vdW": -3.58, "RPBE": -2.05, "range": "2.14 eV, 63% of their mean size (0.61 eV without RPBE)", "signs": "agree"}, "formation_energy_eV": {"reaction": "6 CH4(g) → cyclo[C(CH2)CHCHCHCH]* + 9 H2(g)", "rev-vdW-DF2": 4.12, "r²SCAN+rVV10": 4.64, "optB88-vdW": 4.19, "RPBE": 6.39, "range": "2.27 eV, 47% of their mean size (0.52 eV without RPBE)", "signs": "agree"}, "desorption": {"about": "Whole, by detailed balance with an ideal gas, assuming that every collision sticks with no barrier, on 15 sites a nm². It may react sooner. The adsorbate's atoms vibrate harmonically on a rigid slab, with imaginary modes and those under 50 cm⁻¹ raised to that, which understates the entropy of what is loosely bound.", "°C": [200, 300, 400], "rev-vdW-DF2_zero_point_change_on_adsorbing_eV": 0.0, "free_energy_of_adsorption_at_10_Pa_eV": {"rev-vdW-DF2": [-2.33, -2.04, -1.76], "r²SCAN+rVV10": [-2.81, -2.52, -2.23], "optB88-vdW": [-2.19, -1.91, -1.62], "RPBE": [-0.66, -0.37, -0.09]}, "log10_rate_constant_per_s": {"rev-vdW-DF2": [-20.9, -14.1, -9.3], "r²SCAN+rVV10": [-25.9, -18.2, -12.8], "optB88-vdW": [-19.4, -12.8, -8.3], "RPBE": [-3.1, 0.6, 3.2], "range": [22.8, 18.8, 16.0], "range_without_RPBE": [6.5, 5.4, 4.5]}}, "in_rev-vdW-DF2": {"bonded": "C to 1 Rh (×5)", "bonds_to_the_slab_Å": {"C1–Rh(s)": [2.14], "C5–Rh(s)": [2.14], "C7–Rh(s)": [2.18], "C9–Rh(s)": [2.34], "C11–Rh(s)": [2.1]}, "own_bonds_Å": {"C1–C4": 1.44, "C4–C5": 1.46, "C5–C7": 1.48, "C7–C9": 1.43, "C4–C11": 1.46, "C9–C11": 1.46}, "bader_charge_e": -0.21, "bader_charges_e": {"C1": -0.09, "C4": -0.05, "C5": -0.1, "C7": -0.09, "C9": -0.09, "C11": -0.11}, "work_function_eV": {"clean": 5.15, "with_it": 4.44}, "d_band_centre_of_the_bonded_atoms_when_clean_eV": -1.73, "largest_move_of_a_slab_atom_Å": 0.13, "wavenumbers_cm-1": "75 97 125 278 325 342 373 443 582 603 646 699 739 747 763 799 851 874 921 933 967 981 1028 1175 1197 1270 1305 1326 1376 1431 2975 3053 3056 3057 3086 3118", "poses_and_their_eV_above_it_on_the_structures_mesh": [["C to 1 Rh (×5)", 0.0], ["C to 1 Rh (×6)", 0.05], ["C to 1 Rh (×6)", 0.1], ["C to 1 Rh (×5)", 0.23], ["C to 1 Rh (×6)", 0.45]], "structure_Å": "C1 0.00 0.00 1.49; H2 -0.77 -0.78 1.54; H3 0.93 -0.26 2.01; C4 -0.45 1.36 1.64; C5 -1.82 1.84 1.47; H6 -2.68 1.18 1.65; C7 -1.84 3.27 1.86; H8 -2.73 3.74 2.28; C9 -0.49 3.66 2.14; H10 -0.20 4.57 2.67; C11 0.38 2.50 2.01; H12 1.31 2.39 2.57; Rh(s) 0.50 0.19 -0.59; Rh(s) -1.62 1.92 -0.66; Rh(s) -1.31 4.43 0.09; Rh(s) 0.91 2.82 0.00"}, "run_times": ["a search for a fragment's poses with the learned potential PET-MAD (84 atoms): 465 s on 16 vCPUs (Intel Xeon).", "relaxations with a learned potential, and not DFT (84 atoms): 21 s on one shared H100.", "rev-vdW-DF2 relaxation of a slab, 6 runs (72 to 84 atoms): 34 to 250 s each on 16 vCPUs (AMD EPYC, Intel Xeon).", "rev-vdW-DF2 single point on a slab, with a search for lower electronic states, 4 runs (72 to 84 atoms): 25 to 1,193 s each on 16 vCPUs (AMD EPYC, Intel Xeon).", "r²SCAN+rVV10 single point on a slab, with a search for lower electronic states, 2 runs (72 to 84 atoms): 122 to 466 s each on 16 vCPUs (AMD EPYC, Intel Xeon).", "optB88-vdW single point on a slab, with a search for lower electronic states, 2 runs (72 to 84 atoms): 38 to 51 s each on 16 vCPUs (AMD EPYC).", "RPBE single point on a slab, with a search for lower electronic states, 2 runs (72 to 84 atoms): 29 to 61 s each on 16 vCPUs (AMD EPYC).", "rev-vdW-DF2 force constants of an adsorbate by finite differences in the DFT code, 2 runs (84 atoms): 664 to 881 s each on 16 vCPUs (AMD EPYC, Intel Xeon)."]}